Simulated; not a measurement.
{"formula": "MgCrPd6", "space_group": "P4/mmm", "property": "orbital make-up of the electronic states", "method": {"name": "r²SCAN, with Löwdin's projections of the states", "program": "our DFT code", "known_error": "In our tests on 61 crystals, our DFT code and VASP agreed within 0.05 eV on a centre and 1 point on a share nine times in ten, but another choice of orbitals often changes a share by 10 to 60% of itself, and typically moves a centre by 0.1 eV, or by 0.3 for an early metal's d and 0.7 for a metal's p."}, "notes": ["Our DFT code projects the states on free atoms' orbitals, made orthogonal by Löwdin's method, and our own script averages over energy, so counts and shares are approximate.", "A shell's centre is the mean energy of the middle 80% of its filled states, over all its element's atoms, and its marks are the means around their 10% and 90% points. Its count includes its share of the bonds, so a formally empty shell has one too.", "Energies are from the Fermi level, and states are counted down to −12 eV, or −17 for Cr 3d. A shell may have gaps between its marks, so its centre is a mean and needn't be a level. Weight in a distant band can pull a mark far out, and the centre too.", "Densities of states are of both spins, and are converged to about 5%, except beside narrow peaks and in dips. Those at the Fermi level are averaged over about 0.1 eV, so beside a steep edge they take in its tail.", "The rest of the states lies in shells that aren't named, such as most elements' outer s, or in no orbital, as between the atoms. Most metals' empty p shells aren't projected on, so their neighbours' counts and shares take in part of that weight.", "The remaining notes are on the crystal's structure and ground state.", "r²SCAN can give a metal moments that are too large, or that the real one lacks, and can choose the wrong order."], "values": {"filled_shells": {"Cr 3d": {"electrons_per_atom": 4.8, "centre_eV": -1.87, "lower_mark_eV": -4.4, "upper_mark_eV": -0.3}, "Pd 4d": {"electrons_per_atom": 9.4, "centre_eV": -2.7, "lower_mark_eV": -4.5, "upper_mark_eV": -0.8}}, "states_at_the_fermi_level_per_eV_per_atom": 0.98, "mean_states_per_eV_per_atom_in_ranges_from_the_fermi_level": {"−1.5 to 0 eV": 1.35, "−0.3 to 0 eV": 1.2, "0 to 0.3 eV": 0.69, "0 to 1.5 eV": 0.38}, "shares_at_the_fermi_level_percent": {"Pd 4d": 74, "Cr 3d": 17, "the rest": 9}, "states_at_the_fermi_level_per_eV_per_atom_of_its_element": {"Cr 3d": 1.32, "Pd 4d": 0.96}}, "structure": {"cell": {"a": 3.907, "c": 7.838}, "sites": [["Mg", "1a", 0, 0, 0], ["Cr", "1b", 0, 0, 0.5], ["Pd", "1c", 0.5, 0.5, 0], ["Pd", "1d", 0.5, 0.5, 0.5], ["Pd", "4i", 0, 0.5, 0.2542]], "relaxed_in": "r²SCAN", "starting_structure": "a calculated one from the Alexandria database"}, "ground_state": {"method": "r²SCAN", "program": "our DFT code", "energy_above_hull_meV_per_atom": 0, "magnetic_order": "antiferromagnetic"}, "notes_on_the_results": {"notes": ["Within 1.5 eV of the Fermi level the density of states, per eV and atom and averaged over about 0.1 eV, is highest (2.33) at the lower end of that range. Within 1.5 eV of the Fermi level it is lowest (0.18) at the upper end of that range."]}, "run_times": {"this_property": ["Our DFT code, r²SCAN single point with density of states (16 atoms, 7×7×7 k-mesh, 13×13×13 k-mesh for the density of states, spin-polarised): 1.8 min on 16 vCPUs (AMD EPYC)."]}}